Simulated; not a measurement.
{"formula": "La4CuAu3", "space_group": "Pmm2", "property": "Mössbauer parameters", "of": {"nucleus": "197Au"}, "method": {"name": "r²SCAN", "program": "dft", "known_error": "Those of linear gold(I) were 11 to 38% too small, and those of square-planar gold(III) up to 1.9 mm/s off, most of all where the measured one is near zero."}, "notes": ["Spin–orbit coupling is left out, which can move the gradients at and beside Au. In our tests it moved some heavy elements' by next to nothing, and Bi's in Bi₂Se₃ by over half.", "The line was fitted to shifts from −1.47 to +2.45 mm/s, so one outside that range may be further off."], "values": {"sites": {"Au1": {"isomer_shift_mm_per_s": null, "quadrupole_splitting_mm_per_s": 2.48, "Vzz_1e21_V_per_m2": 23.4, "asymmetry": 0.02, "Vzz_axis": "along a"}, "Au2": {"isomer_shift_mm_per_s": null, "quadrupole_splitting_mm_per_s": 2.24, "Vzz_1e21_V_per_m2": 20.1, "asymmetry": 0.57, "Vzz_axis": "along a"}, "Au3": {"isomer_shift_mm_per_s": null, "quadrupole_splitting_mm_per_s": 2.11, "Vzz_1e21_V_per_m2": 19.3, "asymmetry": 0.43, "Vzz_axis": "along a"}}}, "structure": {"cell": {"a": 3.985, "b": 4.759, "c": 11.465}, "sites": [["La", "1a", 0, 0, 0], ["La", "1b", 0, 0.5, 0.2752], ["La", "1c", 0.5, 0, 0.5076], ["La", "1d", 0.5, 0.5, 0.7728], ["Cu", "1a", 0, 0, 0.7162], ["Au", "1b", 0, 0.5, 0.5611], ["Au", "1c", 0.5, 0, 0.2261], ["Au", "1d", 0.5, 0.5, 0.0521]], "relaxed_in": "r²SCAN", "starting_structure": "a calculated one from the Alexandria database"}, "ground_state": {"method": "r²SCAN", "program": "dft", "energy_above_hull_meV_per_atom": 11, "magnetic_order": "none"}, "notes_on_the_results": {"notes": ["The parameters are for atoms at rest. Velocities are for the γ ray of 77.3 keV. The splitting has the sign of eQVzz, for the ground level's tabulated quadrupole moment Q of +547 mb (Stone, IAEA, INDC(NDS)-0833, 2021). A site's number counts its element's sites in the structure's order.", "At Au1 the isomer shift comes out as +7.20 mm/s.", "At Au2 the isomer shift comes out as +7.11 mm/s.", "At Au3 the isomer shift comes out as +7.15 mm/s.", "By Löwdin's projections in the DFT code, Au1's d orbitals hold 9.55 electrons, and dxy + dx²−y² − (dxz + dyz)/2 − dz² is −0.01, with z along the axis of Vzz; Au2's d orbitals hold 9.56 electrons, and dxy + dx²−y² − (dxz + dyz)/2 − dz² is −0.01, with z along the axis of Vzz; Au3's d orbitals hold 9.56 electrons, and dxy + dx²−y² − (dxz + dyz)/2 − dz² is −0.02, with z along the axis of Vzz. These counts move charge from anions to cations, so they compare only between sites with like neighbours, and to about 0.03 electron. A positive imbalance makes Vzz more positive, but uneven p orbitals, which aren't counted, often outweigh it.", "The isomer shift is against a source in Pt, from the density at the nucleus by a straight line that is fitted to the measured shifts of 12 sites. It misses those by nearly a fifth of their range, so the shift isn't given as a value."]}, "run_times": {"this_property": ["r²SCAN single point with electric field gradients (8 atoms, 1,800 k-points): 48 s on 16 vCPUs (Intel Xeon).", "r²SCAN single point with electric field gradients on a coarser k-mesh as a check (8 atoms, 864 k-points): 3.0 min on 4 vCPUs (Intel Xeon).", "r²SCAN single point (8 atoms, 432 k-points): 78 s on 4 vCPUs (AMD EPYC).", "Together these used 30 vCPU-minutes."]}}